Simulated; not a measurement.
{"title": "On LaCl₃(10-10), one La atom takes 2 H in exchange for the surface's halide", "sort": "ligand exchange", "process": "A model of a step in thermal atomic layer etching. Materials and reagents are varied systematically, so this pair needn't be a known or workable etch.", "surface": "LaCl₃(10-10). The reacting atom is one of the top La atoms, chosen for its low coordination. It starts with 8 Cl as neighbours, of which no Cl is terminal.", "notation": "Each energy is that of its equation's right side less the left, so it's negative where energy is released. What isn't in square brackets is a gas.", "series": [{"series": "On chlorides, heavier halides and chlorinated surfaces, a metal atom takes 2 H in exchange for the surface's halide", "what_changes": "the surface", "here": "LaCl₃(10-10)"}, {"series": "On LaCl₃(10-10), one La atom takes 2 of an anionic ligand in exchange for the surface's halide", "what_changes": "the ligand", "here": "H"}, {"series": "On LaCl₃(10-10), one La atom takes one H after another", "what_changes": "their number", "here": 2}], "method": {"slab": "The slab was cut from the crystal, at r²SCAN+rVV10's lattice, as a stoichiometric and nonpolar one whose ending the learned potential PET-MAD chose. Both its sides were relaxed in r²SCAN+rVV10 before its lowest atoms were held. For this record DFT relaxed all but the 24 held atoms of the slab's 96 (La₂₄Cl₇₂), in a periodic cell of 14.92 by 15.09 Å at 60° (1.96 nm²) that is 32.5 Å high.", "dft": "Plane-wave PAW DFT in our DFT code, with a cutoff of 570 eV (around which the plane waves fade out), the Γ point alone, Gaussian smearing of 0.02 eV and a dipole correction. Each gas is one molecule in a box, at the same cutoff. Structures were converged on r²SCAN+rVV10's own forces, to 0.03 eV/Å unless a doubt says otherwise, by our optimiser, in which a learned potential only chooses the next point. Each energy is then a single point with a search for lower electronic states, magnetic ones included. The values in HSE06-D3(BJ), rev-vdW-DF2, RPBE and ωB97M-V are such single points on r²SCAN+rVV10's structures, and not those methods' own minima or saddles. RPBE has no dispersion term, so can put a state that dispersion binds, as it does a large adsorbed molecule, far too high.", "search": "Each changed surface was searched with the potential PET-MAD-S 1.6, learned from r²SCAN without spin, with D3(BJ) added, in 192 to 480 relaxations from random starts, short hot dynamics, ligands placed anew and hops of anions. Only forms in which every ligand is whole and bonded to the reacting atom, and no other metal atom has moved by over 1.6 Å, were counted. Those counts include a deeper search, from new starts and with more moves of anions, for the surface with 2 H on its La atom and 2 Cl fewer and the surface without its La atom and 3 Cl. The vacancy was also searched without the limit on moves, which gained 0.1 eV at most. Molecules' shapes and spins were searched with the learned potential OrbMol-v2. DFT relaxed the lowest one or few of each, and its own lowest is given. A lower form may exist.", "crystal": "The bulk crystal is LaCl₃ in the space group P6_3/m, relaxed in r²SCAN+rVV10, with a 4×4×5 mesh of k-points."}, "known_errors": ["This sort missed our check against the temperatures at which chlorosilanes and TiCl₄ begin to etch fluoride powders, which tests only an order. Over 17 cases, the energy of an atom's whole removal from one flat face in r²SCAN+rVV10 put 28 of 38 like pairs (74%) in the measured order, where the mark was 75% and chance gives 50%. Those cases rest on seven slabs, and no other ligand or sort of surface was tested.", "A search with twice the effort and another seed led DFT to a form of one of the changed surfaces over 0.1 eV lower in 11 of 46 repeated cases (by up to 1.33 eV). Those repeats were made without any deeper search. On halides, slabs with 1.5 to 2.1 times the atoms changed 12 cases' energies by 0.076 eV on average (2.1% of their mean size), and by at most 0.22. VASP, on the same structures and where it found the same total moments, changed 26 cases' energies by 0.035 eV on average (1.3% of their mean size), and by at most 0.18. A finer k-mesh changed 24 cases' energies by 0.007 eV on average (0.2% of their mean size), and by at most 0.08.", "With two or more ligands on the atom, one search alone can miss a far lower form. ", "Molecules and crystals passed our check of the changes between like cases, against measured or tabulated enthalpies, which include the vibrations that these energies lack. r²SCAN+rVV10's mean errors, with their shares of the enthalpies' mean size, were 0.17 eV (5%) for 19 sublimations of halides, 0.10 eV (9%) for 13 gaseous dimers and adducts, 0.31 eV (33%) for 9 gas reactions that each exchange two to four F for Cl (half of it from InF₃ alone) and 0.33 eV (35%) for 4 reactions that form gaseous acetylacetonates. In the first two groups its values mostly lie above the enthalpies. On r²SCAN+rVV10's structures the four shares were 4, 8, 50 and 52% in HSE06-D3(BJ); 11, 10, 39 and 46% in rev-vdW-DF2; 43, 42, 41 and 53% in RPBE; 4, 5, 35 and 24% in ωB97M-V.", "Energies are electronic ones, extrapolated to no smearing, with no zero-point, thermal or entropy terms and no spin–orbit coupling. They hold for this slab and coverage, and the slab's size wasn't varied for this case.", "These are differences between minima. No barrier was calculated, nor any decomposition of the ligands, and each gas is the one written molecule, though some would condense or form larger ones."], "values": [{"quantity": "energy to take up the last ligand from its acid", "definition": "[the surface with 1 H on its La atom and 1 Cl fewer] + H₂ → [the surface with 2 H on its La atom and 2 Cl fewer] + HCl", "eV": {"r²SCAN+rVV10": 2.31, "HSE06-D3(BJ)": 2.24, "rev-vdW-DF2": 2.21, "RPBE": 1.67, "ωB97M-V": 2.28}, "agreement": "The 4 methods with dispersion agree on the sign, and span 0.10 eV, or 4% of r²SCAN+rVV10's value. RPBE, without dispersion, has the same sign as r²SCAN+rVV10."}, {"quantity": "energy for the atom to leave with its ligands", "definition": "[the surface with 2 H on its La atom and 2 Cl fewer] → [the surface without its La atom and 3 Cl] + LaH₂Cl", "eV": {"r²SCAN+rVV10": 5.27, "HSE06-D3(BJ)": 5.37, "rev-vdW-DF2": 4.92, "RPBE": 3.45, "ωB97M-V": 5.63}, "agreement": "The 4 methods with dispersion agree on the sign, and span 0.71 eV, or 13% of r²SCAN+rVV10's value. RPBE, without dispersion, has the same sign as r²SCAN+rVV10."}, {"quantity": "energy for the atom to leave as its plain halide", "definition": "[the starting surface] → [the surface without its La atom and 3 Cl] + LaCl₃", "eV": {"r²SCAN+rVV10": 4.93, "HSE06-D3(BJ)": 5.1, "rev-vdW-DF2": 4.51, "RPBE": 2.21, "ωB97M-V": 5.44}, "agreement": "The 4 methods with dispersion agree on the sign, and span 0.93 eV, or 19% of r²SCAN+rVV10's value. RPBE, without dispersion, has the same sign as r²SCAN+rVV10."}, {"quantity": "energy of the whole removal from this site", "definition": "[the starting surface] + 2 H₂ → [the surface without its La atom and 3 Cl] + LaH₂Cl + 2 HCl", "eV": {"r²SCAN+rVV10": 9.93, "HSE06-D3(BJ)": 9.87, "rev-vdW-DF2": 9.37, "RPBE": 6.89, "ωB97M-V": 10.23}, "agreement": "The 4 methods with dispersion agree on the sign, and span 0.86 eV, or 9% of r²SCAN+rVV10's value. RPBE, without dispersion, has the same sign as r²SCAN+rVV10."}, {"quantity": "energy of the whole removal from the bulk crystal", "definition": "[one La atom's share of the bulk crystal] + 2 H₂ → LaH₂Cl + 2 HCl", "eV": {"r²SCAN+rVV10": 8.49, "HSE06-D3(BJ)": 8.42, "rev-vdW-DF2": 8.05, "RPBE": 6.17, "ωB97M-V": 8.59}, "agreement": "The 4 methods with dispersion agree on the sign, and span 0.54 eV, or 6% of r²SCAN+rVV10's value. RPBE, without dispersion, has the same sign as r²SCAN+rVV10."}], "notes": ["In the search for the surface with 2 H on its La atom and 2 Cl fewer, the learned potential met a form 1.52 eV below its own lowest, in which a ligand broke up or bonded to another atom than a metal's, and which DFT didn't calculate. That potential is unreliable where electrons pass to such a metal: it put a hydride on ZrF₄ 2.2 eV lower with its H moved to an F, which in r²SCAN+rVV10 is 2.7 eV higher.", "With 2 H, a form with a ligand on a neighbouring atom may lie lower.", "With 2 H, 1 H lies under the surface, and no way there was calculated. So that state's energy isn't that of binding on top."], "states": {"about": "All of these are r²SCAN+rVV10's, unless a key names another method. An atom's number is its place in the cell, and a bonded neighbour is any atom within about 1.3 times the sum of the covalent radii. A slab's gap and edges are those of the whole thin slab at its k-points, surface states and underside included, so they aren't the material's own. Where a molecule has no bound empty level, its LUMO is a state of its box. The dipole is the whole cell's, and is positive where its positive end is on top. Numbers differ from state to state. Positions are those of the reacting atom, its ligands and their bonded neighbours, or of the atoms around a vacancy, with the vacuum along +z.", "each": [{"state": "the starting surface", "formula": "La₂₄Cl₇₂", "bonded_neighbours_Å": {"La22": "8 Cl at 2.87 to 3.00"}, "bonds_that_tie_it_to_the_surface_Å": {"La22": [2.87, 2.87, 2.89, 2.93, 2.95, 2.95, 3.0, 3.0]}, "bader_charges_e": {"La22": 2.14}, "gap_eV": {"r²SCAN+rVV10": 4.34, "HSE06-D3(BJ)": 5.71}, "band_edges_from_the_vacuum_eV": {"r²SCAN+rVV10": {"highest_filled": -8.01, "lowest_empty": -3.68}, "HSE06-D3(BJ)": {"highest_filled": -8.57, "lowest_empty": -2.87}}, "dipole_e_Å": -0.01, "positions_Å": "La22 11.19 1.09 16.20; Cl56 10.42 -1.09 14.37; Cl57 13.23 -1.09 16.48; Cl65 12.98 1.09 13.88; Cl75 10.42 3.28 14.37; Cl76 13.23 3.28 16.48; Cl77 8.31 1.09 15.90; Cl85 10.32 -1.09 17.85; Cl89 10.31 3.28 17.85"}, {"state": "the surface with 1 H on its La atom and 1 Cl fewer", "formula": "La₂₄HCl₇₁", "other_starts_relaxed_by_dft_lie_higher_by_eV": [0.06, 0.07, 0.11], "bonded_neighbours_Å": {"La22": "H96 2.57, Cl84 2.82, Cl88 2.82, Cl56 2.90, Cl75 2.90, Cl65 2.95, Cl57 3.08, Cl76 3.08"}, "bonds_that_tie_it_to_the_surface_Å": {"La22": [2.82, 2.82, 2.9, 2.9, 2.95, 3.08, 3.08]}, "ligands'_bonds_to_metal_atoms_Å": ["H: H96–La13 2.60, H96–La21 2.60, H96–La22 2.57"], "rise_from_its_starting_place_Å": -0.17, "bader_charges_e": {"La22": 2.12, "H96": -0.63}, "gap_eV": {"r²SCAN+rVV10": 3.99, "HSE06-D3(BJ)": 5.3}, "dipole_e_Å": 0.08}, {"state": "the surface with 2 H on its La atom and 2 Cl fewer", "formula": "La₂₄H₂Cl₇₀", "other_starts_relaxed_by_dft_lie_higher_by_eV": [0.0, 0.12, 0.12, 0.12, 0.14], "bonded_neighbours_Å": {"La22": "H95 2.46, H96 2.50, Cl84 2.82, Cl88 2.84, Cl74 2.93, Cl64 2.94, Cl56 3.01, Cl75 3.17"}, "bonds_that_tie_it_to_the_surface_Å": {"La22": [2.82, 2.84, 2.93, 2.94, 3.01, 3.17]}, "ligands'_bonds_to_metal_atoms_Å": ["H: H95–La13 2.52, H95–La21 2.61, H95–La22 2.46", "H: H96–La13 2.49, H96–La22 2.50"], "rise_from_its_starting_place_Å": -0.24, "bader_charges_e": {"La22": 2.1, "H95": -0.63, "H96": -0.64, "sum over the ligands": -1.27}, "gap_eV": {"r²SCAN+rVV10": 3.93, "HSE06-D3(BJ)": 5.22}, "band_edges_from_the_vacuum_eV": {"r²SCAN+rVV10": {"highest_filled": -7.62, "lowest_empty": -3.69}, "HSE06-D3(BJ)": {"highest_filled": -8.08, "lowest_empty": -2.86}}, "dipole_e_Å": 0.02, "positions_Å": "La13 7.62 -1.02 14.16; La21 7.51 3.20 14.09; La22 10.84 1.00 15.96; Cl56 12.98 -1.07 16.40; Cl64 12.84 1.03 13.81; Cl74 10.36 3.32 14.23; Cl75 13.04 3.24 16.42; Cl84 10.00 -1.03 17.73; Cl88 9.97 3.15 17.60; H95 8.48 1.07 15.25; H96 10.02 -1.07 14.83"}, {"state": "H₂", "formula": "H₂", "bonded_neighbours_Å": {"H1": "H2 0.74"}, "bader_charges_e": {"H1": 0.0, "H2": 0.0}}, {"state": "HCl", "formula": "HCl", "bonded_neighbours_Å": {"H1": "Cl2 1.28"}, "bader_charges_e": {"H1": 0.29, "Cl2": -0.29}}, {"state": "the surface without its La atom and 3 Cl", "formula": "La₂₃Cl₆₉", "other_starts_relaxed_by_dft_lie_higher_by_eV": [0.01, 0.19, 0.56], "bonded_neighbours_Å": {"Cl55": "La13 2.77, La14 2.88", "Cl73": "La21 2.77, La20 2.88", "Cl63": "La17 2.80, La16 2.80", "Cl85": "La20 2.76, La16 2.98", "Cl81": "La14 2.76, La17 2.98", "La14": "Cl81 2.76, Cl54 2.85, Cl55 2.88, Cl59 2.89, Cl82 2.90, Cl56 2.90, Cl76 2.94", "La20": "Cl85 2.76, Cl61 2.85, Cl73 2.88, Cl84 2.89, Cl68 2.89, Cl70 2.90, Cl69 2.93", "La16": "9 Cl at 2.80 to 3.09"}, "gap_eV": {"r²SCAN+rVV10": 4.16, "HSE06-D3(BJ)": 5.48}, "dipole_e_Å": 0.16, "positions_Å": "La14 18.58 9.74 15.98; La16 22.20 16.32 14.21; La20 18.58 18.67 15.98; Cl55 17.50 12.23 15.02; Cl63 20.38 14.20 14.05; Cl73 17.50 16.18 15.02; Cl81 20.50 11.62 16.61; Cl85 20.50 16.79 16.61"}, {"state": "LaH₂Cl", "formula": "LaH₂Cl", "bonded_neighbours_Å": {"La1": "H3 2.09, H2 2.09, Cl4 2.58"}, "bader_charges_e": {"La1": 1.93, "H2": -0.62, "H3": -0.62, "Cl4": -0.7}, "homo_lumo_gap_eV": {"r²SCAN+rVV10": 3.55, "HSE06-D3(BJ)": 4.08}, "positions_Å": "La1 8.17 7.38 7.76; H2 8.88 8.62 6.24; H3 6.24 7.92 8.35; Cl4 9.77 7.43 9.78"}, {"state": "LaCl₃", "formula": "LaCl₃", "bonded_neighbours_Å": {"La1": "Cl3 2.58, Cl4 2.58, Cl2 2.58"}, "bader_charges_e": {"La1": 2.07, "Cl4": -0.69}}]}, "run_times": ["r²SCAN+rVV10 relaxation in our DFT code, with the learned potential PET-MAD choosing the steps, 19 runs (92 to 96 atoms): 38 to 145 s each on 16 vCPUs (AMD EPYC, Intel Xeon).", "r²SCAN+rVV10 single point in our DFT code, with a search for lower electronic states, 19 runs (92 to 96 atoms): 76 to 249 s each on 16 vCPUs (AMD EPYC, AMD EPYC 9755, Intel Xeon).", "search for low forms with the learned potential PET-MAD and D3(BJ), 7 runs (92 to 96 atoms): 737 to 2,035 s each on 16 vCPUs (AMD EPYC, Intel Xeon).", "search for low forms with the learned potential PET-MAD and D3(BJ) (96 atoms): 1,406 s on 32 vCPUs (AMD EPYC).", "rev-vdW-DF2 single point in our DFT code, with a search for lower electronic states, 5 runs (92 to 96 atoms): 58 to 207 s each on 16 vCPUs (AMD EPYC, AMD EPYC 9755, Intel Xeon).", "RPBE single point in our DFT code, with a search for lower electronic states, 5 runs (92 to 96 atoms): 40 to 79 s each on 16 vCPUs (AMD EPYC, Intel Xeon 6975P-C).", "HSE06-D3(BJ) single point in our DFT code, with a search for lower electronic states, 3 runs (92 to 96 atoms): 18 to 22 s each on one H200.", "ωB97M-V single point in our DFT code, with a search for lower electronic states, 2 runs (96 atoms): 46 to 48 s each on one H100.", "HSE06-D3(BJ) single point in our DFT code, with a search for lower electronic states, 2 runs (96 atoms): 351 to 637 s each on 16 vCPUs (AMD EPYC, AMD EPYC 9755).", "a run of our DFT code that needed more memory (96 atoms): 1,177 s on 16 vCPUs (Intel Xeon).", "ωB97M-V single point in our DFT code, with a search for lower electronic states (96 atoms): 2,516 s on 32 vCPUs (Intel Xeon).", "search for a molecule's low forms with the learned potential OrbMol-v2, 4 runs (2 to 4 atoms): 9 to 16 s each on 8 vCPUs (AMD EPYC).", "r²SCAN+rVV10 relaxation of a molecule in our DFT code, with the learned potential OrbMol-v2 choosing the steps, 4 runs (2 to 4 atoms): 10 to 30 s each on 16 vCPUs (AMD EPYC, Intel Xeon).", "r²SCAN+rVV10 single point of a molecule in our DFT code, with a search for lower electronic states, 4 runs (2 to 4 atoms): 37 to 74 s each on 8 vCPUs (AMD EPYC, AMD EPYC 9755).", "rev-vdW-DF2 single point of a molecule in our DFT code, with a search for lower electronic states, 4 runs (2 to 4 atoms): 16 to 39 s each on 8 vCPUs (AMD EPYC, Intel Xeon).", "RPBE single point of a molecule in our DFT code, with a search for lower electronic states, 4 runs (2 to 4 atoms): 8 to 22 s each on 8 vCPUs (AMD EPYC, Intel Xeon).", "HSE06-D3(BJ) single point of a molecule in our DFT code, with a search for lower electronic states, 4 runs (2 to 4 atoms): 17 to 49 s each on 8 vCPUs (AMD EPYC, Intel Xeon).", "ωB97M-V single point of a molecule in our DFT code, with a search for lower electronic states, 3 runs (2 to 4 atoms): 60 to 78 s each on 8 vCPUs (AMD EPYC).", "ωB97M-V single point in our DFT code, with a search for lower electronic states, 2 runs (92 atoms): 45 to 48 s each on one H200.", "a run of our DFT code that needed more memory (4 atoms): 205 s on 8 vCPUs (Intel Xeon).", "ωB97M-V single point of a molecule in our DFT code, with a search for lower electronic states (4 atoms): 131 s on 16 vCPUs (AMD EPYC 9755).", "r²SCAN+rVV10 single point of the bulk crystal in our DFT code, with a search for lower electronic states (8 atoms): 7 s on 16 vCPUs (AMD EPYC).", "rev-vdW-DF2 single point of the bulk crystal in our DFT code, with a search for lower electronic states (8 atoms): 5 s on 16 vCPUs (AMD EPYC).", "RPBE single point of the bulk crystal in our DFT code, with a search for lower electronic states (8 atoms): 5 s on 16 vCPUs (AMD EPYC).", "HSE06-D3(BJ) single point of the bulk crystal in our DFT code, with a search for lower electronic states (8 atoms): 97 s on 16 vCPUs (AMD EPYC).", "ωB97M-V single point of the bulk crystal in our DFT code, with a search for lower electronic states (8 atoms): 18 s on one H200."]}